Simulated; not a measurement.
{"formula": "Ca2SnGe", "space_group": "Amm2", "property": "plasma frequency and Fermi velocity", "method": {"name": "r²SCAN", "program": "The DFT code and BoltzTraP2 26.3.1", "known_error": "In our tests on 28 metals, its plasma frequencies missed the measured ones by 13% in the median and were mostly too high, most of all in the magnets Fe and FeSn, at 1.7 and 2.6 times the measured."}, "notes": ["BoltzTraP2 interpolated the bands from 288 irreducible k-points. The sums over the Fermi surface are at 300 K, without spin–orbit coupling. The plasma frequency is Drude's, unscreened. All electrons are taken to have one mean free path λ, which isn't calculated. Correlations that make electrons heavier are left out."], "structure": {"cell": {"a": 4.181, "b": 4.709, "c": 11.179}, "sites": [["Ca", "2a", 0, 0, 0], ["Ca", "2b", 0.5, 0, 0.2723], ["Sn", "2a", 0, 0, 0.7106], ["Ge", "2b", 0.5, 0, 0.5499]], "relaxed_in": "r²SCAN", "starting_structure": "a calculated one from the Open Quantum Materials Database"}, "values": {"plasma_frequency_eV": 2.88, "rms_fermi_velocity_1e5_m_per_s": 4.84, "resistivity_times_mean_free_path_1e-16_ohm_m2": 31.1, "lowest_plasma_frequency_eV": 2.23, "highest_plasma_frequency_eV": 3.16, "resistivity_times_mean_free_path_along_best_axis_1e-16_ohm_m2": 24.8, "resistivity_times_mean_free_path_along_worst_axis_1e-16_ohm_m2": 46.8}, "ground_state": {"method": "r²SCAN", "program": "dft", "energy_above_hull_meV_per_atom": 22, "magnetic_order": "none"}, "notes_on_the_results": {"notes": ["The plasma frequency is 3.16 eV along a, 3.14 along b and 2.23 along c, with a root mean square of 2.88. On their own k-mesh, these sums have 0.37 states per eV and atom at the Fermi level.", "The resistivity times λ is 24.8 × 10⁻¹⁶ Ω m² along a, 28.8 along b and 46.8 along c, with a harmonic mean of 31.1.", "The remaining notes are on the crystal's structure and ground state.", "Another structure of this formula, one from Alexandria in space group P2_1/m, lies 5 meV per atom below the crystal."]}, "run_times": {"this_property": ["r²SCAN single point with band energies, 3 runs (4 atoms, 400 k-points): from 20 s (bands at 137 k-points) to 25 s (bands at 320 k-points) on 4 vCPUs (Intel Xeon), summing to 65 s.", "BoltzTraP2, band interpolation and Boltzmann transport, 2 runs (4 atoms, 3 bands): 4 s (137 irreducible k-points) and 4 s (288 irreducible k-points) on 4 vCPUs (AMD EPYC).", "Together these used 4.9 vCPU-minutes."]}}